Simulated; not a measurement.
{"formula": "Sr2Ti4O9F2", "space_group": "C2/m", "property": "band gap under pressure", "method": {"name": "r²SCAN, from cells of slightly less and more volume with the shape and atoms relaxed, at 0 K", "program": "dft", "known_error": "In our tests of r²SCAN on nine mostly stiff crystals without moments, the gap's dE/d ln V was on average 1.0 eV from the measured one and its dE/dP 7 meV per GPa, though a soft crystal's error per GPa can be many times that."}, "notes": ["The remaining notes are on the crystal's structure and ground state.", "In a wide-gap oxide of Ti, V, Nb, Ta, Mo or W, the gap in r²SCAN is typically 0 to 15% below the measured edge of absorption, by our tests."], "caution": "Some of these results are doubtful; see the notes after them.", "structure": {"cell": {"a": 14.772, "b": 3.815, "c": 10.285, "beta": 133.86}, "sites": [["Sr", "4i", 0.4175, 0, 0.1476], ["Ti", "4i", 0.1168, 0, 0.544], ["Ti", "4i", 0.1624, 0, 0.2296], ["O", "2a", 0, 0, 0], ["O", "4i", 0.0639, 0, 0.6643], ["O", "4i", 0.1117, 0, 0.3421], ["O", "4i", 0.3042, 0, 0.7608], ["O", "4i", 0.3529, 0, 0.4364], ["F", "4i", 0.2084, 0, 0.0576]], "relaxed_in": "r²SCAN", "starting_structure": "a guess, made by putting other elements into another crystal's structure, and relaxing or resizing it with learned potentials"}, "values": {"gap_slope_with_pressure_meV_per_GPa": -3.6, "gap_slope_with_log_volume_eV": 0.44, "least_direct_gap_slope_with_log_volume_eV": null, "hydrostatic_bulk_modulus_GPa": 124}, "ground_state": {"method": "r²SCAN", "program": "dft", "energy_above_hull_meV_per_atom": 2, "band_gap_eV": 3.05, "magnetic_order": "none"}, "notes_on_the_results": {"notes": ["With 2% less and more volume (steps of 0.02 in ln V), and the shape and atoms relaxed, the pressure changes by +2.62 and −2.36 GPa, which is a bulk modulus of 124 GPa. Each 1% of volume changes a by 0.39%, b by 0.11% and c by 0.57%, and the angles too.", "The r²SCAN gap changes by −11 meV when squeezed and by +7 meV when stretched, so dE/d ln V is 0.44 eV and dE/dP is −3.6 meV per GPa.", "The least direct gap changes by +5 meV when squeezed and by −18 meV when stretched. Those make no single slope. The squeezed side alone gives a dE/d ln V of −0.24 eV and the stretched side −0.88, and neither counts as a result.", "A slope of under 1 eV in the volume is within the method's error, so even its sign is unsure."]}, "run_times": {"this_property": ["r²SCAN relaxation in a fixed cell, 9 runs (17 atoms, 180 k-points): from 12 s (3 steps) to 30 s (6 steps) on 16 vCPUs (AMD EPYC), summing to 3.0 min.", "r²SCAN single point with band energies (17 atoms, 48 k-points, bands at 38 k-points): 15 s on 4 vCPUs (AMD EPYC).", "r²SCAN single point with band energies, 2 runs (17 atoms, 48 k-points, bands at 63 k-points): 8 to 10 s each on 16 vCPUs (AMD EPYC).", "Together these used 53 vCPU-minutes."]}}